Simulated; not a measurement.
{"formula": "MoSe2", "space_group": "R3m", "property": "point defect", "of": {"defect": "Br on Se's site", "site": ["Se", "3a", 0, 0, 0.4178]}, "method": {"name": "r²SCAN+rVV10 supercell at one k-point, searched from several starting structures in PBEsol, corrected for its size, and set against HSE06's band edges", "program": "VASP 6.6.1, with our DFT code for the band edges and the permittivity, and pydefect 0.10.1 for the correction", "known_error": "Twenty donors' levels were 0.15 eV from measured ones on average, but the seven deeper than 0.1 eV were 0.4 off and the worst 1.4; formation energies were 0.5 eV off for Schottky and Frenkel pairs, nearly all in halides, and a like calculation of neutral oxygen vacancies was 0.8 eV off."}, "notes": ["Br₂ is taken as no richer than at 1000 K and 1 bar, and all else is at 0 K.", "Only the nearest neighbours are listed, so longer bonds may be left out."], "caution": "Some of these results are doubtful; see the notes after them.", "values": {"host_band_gap_eV": 1.41, "stable_charges": [1, 0], "transition_levels": [{"charges": "+1/0", "above_valence_band_eV": 1.19, "below_conduction_band_eV": 0.22}], "formation_energy_with_fermi_level_at_valence_band_top_eV": {"+1": 0.41, "0": 1.6}, "formation_energy_with_fermi_level_in_mid_gap_eV": 1.11, "growth_for_these_energies": {"favours_the_defect": "most", "chemical_potentials_from_elements_at_0_K_eV": {"Br": -1.09, "Se": -1.05}, "in_equilibrium_with": ["solid MoBr₂ from the Materials Project"]}, "unpaired_electrons": {"+1": 0, "0": 1}}, "structure": {"cell": {"a": 3.308, "c": 19.602}, "sites": [["Mo", "3a", 0, 0, 0], ["Se", "3a", 0, 0, 0.2489], ["Se", "3a", 0, 0, 0.4178]], "relaxed_in": "r²SCAN+rVV10", "starting_structure": "a calculated one from the Open Quantum Materials Database"}, "ground_state": {"method": "r²SCAN+rVV10", "program": "our DFT code", "energy_above_hull_meV_per_atom": 0, "magnetic_order": "none"}, "notes_on_the_results": {"notes": ["Charges from +1 to −1 were calculated, in a supercell of 48 atoms whose images lie 10.1 Å apart. There, at one mean-value k-point, away from Γ, VASP relaxed nine defect structures with PBEsol, and then, with r²SCAN+rVV10, the best at each charge that the defect held. A relaxation stops, often at its first step in the second functional, once it is predicted to gain under 4 meV more in the first or 8 meV in the second, and that gain is counted. One that runs out of steps may have up to 50 meV left. The size correction (after Kumagai and Oba) uses a static permittivity of 6.9 to 16.4 by axis. Of two sites it is on the one that is lowest at a charge of +1, by 0.00 eV in PBEsol. Its other charges were started only there, and on another site its levels may differ.", "Aligned by the mean electrostatic potential, HSE06's valence-band top lies 0.22 eV below r²SCAN+rVV10's, and its conduction-band bottom 0.20 eV above r²SCAN+rVV10's, whose gap is 0.99 eV with the supercell's settings. Unless it is said below, a deep level stays put while those edges move, so its depth changes by that edge's shift.", "At a charge of 0 the electron has a wide orbital made of the band's own states, so that electron's energy is counted from the conduction-band bottom, and moves with it from r²SCAN to HSE06.", "At a charge of +1, it has 3 Mo at 2.57 Å, where Se had 3 Mo at 2.53 Å. At a charge of 0, with one unpaired electron and 49% of the atoms' spin on three Mo, it has 3 Mo at 2.60 Å, where Se had 3 Mo at 2.53 Å.", "The following capture's numbers are only for information, and aren't settled, since a carrier has a wide orbital, which so small a cell confines. At a charge of 0 the defect can capture a hole from the valence-band top, which frees 1.19 eV. The atoms then move, by 0.8 amu^½ Å in mass-weighted distance, and give 0.03 eV to phonons, so the emission peaks at 1.17 eV. They relax too little within the cell for the phonons' energy to be told from noise, but by a classical estimate the band is 0.09 eV wide at half its height at 300 K. As it came, that energy is 24 meV, for a Huang–Rhys factor of 1.2, which is only for information. The two states' parabolas cross 11.8 eV up, which is the classical barrier to capture without light. Any error in HSE06's gap passes into these energies.", "With the Fermi level at the valence-band top, the formation energy is 3.07 eV at a charge of −1. By these runs that charge is never stable, and in a larger cell the defect may not keep it.", "The remaining notes are on the crystal's structure and ground state.", "At its size, the gap in r²SCAN+rVV10 is typically 20 to 40% too narrow, by our tests, and can be under half the real one."]}, "run_times": {"this_property": ["Our DFT code, r²SCAN single point, 2 runs (3 atoms): 2 s (196 k-points) and 3 s (722 k-points) on 4 vCPUs (AMD EPYC).", "Our DFT code, r²SCAN single point with band energies, 4 runs (3 atoms): from 3 s (196 k-points, bands at 19 k-points) to 4 s (432 k-points, bands at 4 k-points) on 4 vCPUs (AMD EPYC), summing to 14 s.", "Our DFT code, HSE06 single point with band energies (3 atoms, 256 k-points, bands at 4 k-points): 20 s on 16 vCPUs (AMD EPYC).", "Our DFT code, r²SCAN DFPT Γ-point phonons, permittivity and Born charges with their ground state (3 atoms, 256 k-points, 256-point k-mesh for the density and further k-points of its own for the field's response): 13 s on 4 vCPUs (AMD EPYC).", "pydefect, finite-size charge corrections, 11 runs: 2 to 4 s each on 4 vCPUs (AMD EPYC), summing to 32 s.", "Its runs, timed or not, include those on the perfect crystal, and any on an element, but not those behind its hull of competing phases."]}}